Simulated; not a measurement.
{"formula": "HfS2", "space_group": "P6_3/mmc", "property": "point defect", "of": {"defect": "F on S's site"}, "method": {"name": "r²SCAN+rVV10 supercell at one k-point, searched from several starting structures in PBEsol, corrected for its size, and set against HSE06's band edges", "program": "VASP 6.6.1, with our DFT code for the band edges and the permittivity, and pydefect 0.10.1 for the correction", "known_error": "Twenty donors' levels were 0.15 eV from measured ones on average, but the seven deeper than 0.1 eV were 0.4 off and the worst 1.4; formation energies were 0.5 eV off for Schottky and Frenkel pairs, nearly all in halides, and a like calculation of neutral oxygen vacancies was 0.8 eV off."}, "notes": ["Charges from +1 to −1 were calculated, in a supercell of 54 atoms whose images lie 10.9 Å apart. There, at one mean-value k-point, away from Γ, VASP relaxed nine defect structures with PBEsol, and then, with r²SCAN+rVV10, the best at each charge that the defect held. A relaxation stops, often at its first step in the second functional, once it is predicted to gain under 4 meV more in the first or 8 meV in the second, and that gain is counted. One that runs out of steps may have up to 50 meV left. The size correction (after Kumagai and Oba) uses a static permittivity of 4 to 32 by axis.", "Only the nearest neighbours are listed, so longer bonds may be left out.", "The remaining notes are on the crystal's structure and ground state.", "The gap in r²SCAN+rVV10 is typically 20 to 30% too narrow, by our tests."], "caution": "Some of these results are doubtful; see the notes after them.", "structure": {"cell": {"a": 3.63, "c": 12.9}, "sites": [["Hf", "2a", 0, 0, 0], ["S", "4f", "1/3", "2/3", 0.1114]], "relaxed_in": "r²SCAN+rVV10", "starting_structure": "a calculated one from the Alexandria database"}, "values": {"host_band_gap_eV": 1.88, "stable_charges": [1, 0], "transition_levels": [{"charges": "+1/0", "above_valence_band_eV": 1.85, "below_conduction_band_eV": 0.03, "kind": "shallow donor"}], "formation_energy_with_fermi_level_at_valence_band_top_eV": {"+1": -0.68, "0": 1.17}, "formation_energy_with_fermi_level_in_mid_gap_eV": 0.26, "growth_for_these_energies": {"favours_the_defect": "most", "chemical_potentials_from_elements_at_0_K_eV": {"F": -4.62, "S": -1.61}, "in_equilibrium_with": ["solid Hf₁₃S₂₄ (structure by analogy)", "solid HfF₄ (structure by analogy)"]}}, "ground_state": {"method": "r²SCAN+rVV10", "program": "our DFT code", "energy_above_hull_meV_per_atom": 26, "magnetic_order": "none"}, "notes_on_the_results": {"notes": ["Aligned by the mean electrostatic potential, HSE06's valence-band top lies 0.31 eV below r²SCAN+rVV10's, and its conduction-band bottom 0.19 eV above r²SCAN+rVV10's, whose gap is 1.37 eV with the supercell's settings. These values leave out spin–orbit coupling, which narrows the ground state's gap by 0.03 eV. Unless it is said below, a deep level stays put while those edges move, so its depth changes by that edge's shift.", "The level (+1/0) is shallow: no deeper state of its electron was found by a search that began in PBEsol, and a hydrogen-like model with a calculated band mass of 0.52 free-electron masses binds it by roughly 0.026 eV.", "At a charge of +1, it has 3 Hf at 2.28 to 2.35 Å, where S had 3 Hf at 2.54 Å, and lies 0.7 Å off the site.", "At a charge of −1 the extra electrons spread widely from each of the search's usual starting structures that settled in PBEsol, whose conduction band lies too low. So three distorted starting structures were relaxed again at a k-point where that band lies 0.37 eV higher. None gave a settled structure with those electrons localised in the gap. A DX centre isn't ruled out.", "F₂ is taken as no richer than at 1000 K and 1 bar, and all else is at 0 K. With the Fermi level less than 0.68 eV above the valence-band top its energy is below zero, so it would form until it had pushed the Fermi level back.", "The remaining notes are on the crystal's structure and ground state.", "The crystal lies 26 meV per atom above another structure of this formula, in space group P-3m1."]}, "run_times": {"this_property": ["Our DFT code, r²SCAN single point, 2 runs (6 atoms): 3 s (98 k-points) and 3 s (300 k-points) on 4 vCPUs (AMD EPYC).", "Our DFT code, r²SCAN single point with band energies, 3 runs (6 atoms): from 4 s (98 k-points, bands at 35 k-points) to 8 s (192 k-points, bands at 4 k-points) on 4 vCPUs (AMD EPYC), summing to 17 s.", "Our DFT code, HSE06 single point with band energies (6 atoms, 192 k-points, bands at 1 k-point): 39 s on 16 vCPUs (AMD EPYC).", "Our DFT code, r²SCAN DFPT Γ-point phonons, permittivity and Born charges with their ground state (6 atoms, 192 k-points, 576-point k-mesh for the density and further k-points of its own for the field's response): 39 s on 16 vCPUs (AMD EPYC).", "pydefect, finite-size charge corrections, 12 runs: 2 to 3 s each on 4 vCPUs (Intel Xeon), summing to 25 s.", "Its runs, timed or not, include those on the perfect crystal, and any on an element, but not those behind its hull of competing phases."]}}